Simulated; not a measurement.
{"formula": "Cu6TaVTe8", "space_group": "P-4m2", "property": "dielectric response", "method": {"name": "r²SCAN perturbation theory for the field, and r²SCAN+rVV10 finite displacements for the vibrations, at 0 K", "program": "dft", "known_error": "In our tests against measurements, in r²SCAN, electronic permittivities over 5, in transition metals' compounds, were typically 16% too high (12 crystals), and static ones under 20 in those compounds were 13% off (10, mostly measured at room temperature)."}, "notes": ["In our tests on crystals that have gaps under 1.5 eV and no Pb or Bi, the electronic permittivity was up to 40% off.", "Our six compounds of Cu had electronic permittivities 15 to 38% too high.", "The indices and the reflectance, at normal incidence, hold well below the gap and above the vibrations, and the polarisability is by Clausius and Mossotti's relation.", "Tensors have x along a and y in the plane of a and b, and a Born tensor is that of the atom at its site's listed position, with a row for each direction of the field. An element's sites are numbered in the structure's order.", "The listed frequencies are harmonic, at Γ and transverse, with each degenerate set given once. Stability away from Γ wasn't calculated.", "The static permittivity is for a cell that keeps its shape, so it leaves out any part from a piezoelectric strain.", "The values leave out spin–orbit coupling.", "The remaining notes are on the crystal's structure and ground state.", "r²SCAN+rVV10 puts Cu's and Ag's filled d levels too high, so such a compound's gap is typically 0.6 to 1.1 eV too narrow, and can close."], "caution": "Some of these results are doubtful; see the notes after them.", "structure": {"cell": {"a": 8.306, "c": 5.872}, "sites": [["Cu", "1a", 0, 0, 0], ["Cu", "1b", 0.5, 0.5, 0], ["Cu", "4i", 0.2504, 0.2504, 0.5], ["Ta", "1c", 0.5, 0.5, 0.5], ["V", "1d", 0, 0, 0.5], ["Te", "4j", 0.2516, 0, 0.2486], ["Te", "4k", 0.239, 0.5, 0.2387]], "relaxed_in": "r²SCAN+rVV10", "starting_structure": "a guess, made by putting other elements into another crystal's structure, and relaxing or resizing it with learned potentials"}, "values": {"static_permittivity": 10.3, "electronic_permittivity": 9.77, "ionic_permittivity": 0.52, "refractive_index": 3.13, "principal_refractive_indices": [3.125, 3.126, 3.126], "birefringence": 0.0, "reflectance_below_the_gap": 0.265, "electronic_polarisability_Å3_per_formula_unit": 72.0, "static_permittivity_tensor": [[10.3, 0, 0], [0, 10.3, 0], [0, 0, 10.3]], "electronic_permittivity_tensor": [[9.77, 0, 0], [0, 9.77, 0], [0, 0, 9.77]], "born_charges_e": [{"site": "Cu1", "mean": 0.18, "tensor": [[0.11, 0, 0], [0, 0.11, 0], [0, 0, 0.34]]}, {"site": "Cu2", "mean": 0.22, "tensor": [[0.2, 0, 0], [0, 0.2, 0], [0, 0, 0.26]]}, {"site": "Cu3", "mean": 0.2, "tensor": [[0.22, 0.06, 0.09], [0.06, 0.22, -0.09], [0.07, -0.07, 0.15]]}, {"site": "Ta", "mean": 1.31, "tensor": [[1.32, 0, 0], [0, 1.32, 0], [0, 0, 1.28]]}, {"site": "V", "mean": 0.49}, {"site": "Te1", "mean": -0.29, "tensor": [[-1.0, 0, 0.97], [0, 0.42, 0], [1.03, 0, -0.29]]}, {"site": "Te2", "mean": -0.46, "tensor": [[-1.06, 0, -0.88], [0, 0.13, 0], [-0.85, 0, -0.46]]}], "infrared_active_frequencies_cm-1": [59, 59, 64, 72, 96, 96, 101, 119, 140, 152, 162, 168, 173, 175, 183, 186, 186, 224, 226, 297, 300], "permittivity_that_each_adds": [0.0, 0.0, 0.0, 0.0, 0.1, 0.22, 0.04, 0.04, 0.0, 0.0, 0.0, 0.0, 0.0, 0.0, 0.0, 0.0, 0.0, 0.05, 0.03, 0.01, 0.01], "other_optical_frequencies_cm-1": [38, 64, 78, 108, 140, 140, 152, 173, 174, 178, 186, 191], "highest_polar_longitudinal_frequency_cm-1": 300}, "ground_state": {"method": "r²SCAN+rVV10", "program": "dft", "energy_above_hull_meV_per_atom": 0, "magnetic_order": "none"}, "notes_on_the_results": {"notes": ["The least direct gap is only 0.95 eV in r²SCAN+rVV10, whose gaps are usually too narrow, so the electronic permittivity and the figures that grow with it may be too large. In our tests r²SCAN's ε∞ was 7% above measurement in GaAs, but 29% in Cu₂O, whose band edge has d states.", "Of the 0.52 that the ions add to the mean permittivity, 0.22 comes from the vibration at 96 cm⁻¹ (kinetic energy 68% Te, 18% Cu and 11% Ta), 0.10 from that at 96 cm⁻¹ (67% Te, 17% Cu and 13% Ta) and 0.05 from that at 224 cm⁻¹ (48% Te, 39% Ta and 13% Cu). The polar vibrations' mean frequency, weighted by what each adds and taken over inverse squares, is 108 cm⁻¹.", "The lowest optical vibration's kinetic energy is 67% Te and 33% Cu, and the highest one's 81% V and 16% Te."]}, "run_times": {"this_property": ["r²SCAN+rVV10 finite-difference Γ-point phonons with their ground state (16 atoms, 54 k-points): 94 s on 16 vCPUs (AMD EPYC).", "r²SCAN DFPT permittivity and Born charges with their ground state (16 atoms, 54 k-points, further k-points of its own for the field's response): 79 s on 16 vCPUs (Intel Xeon).", "Together these used 46 vCPU-minutes."]}}